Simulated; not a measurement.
{"formula": "SrIrGe3", "space_group": "I4mm", "property": "electron–phonon coupling and superconductivity", "method": {"name": "Harmonic phonons and their coupling to the electrons by linear response in PBEsol, with spin–orbit coupling, and then the isotropic Eliashberg equations, with an assumed μ* of 0.13, the conventional value (arXiv:cond-mat/9604124), which we take at the phonons' root mean square energy", "program": "dft", "known_error": "In our tests on 11 heavy superconductors it gave 0.4 to 3.4 times the measured transition temperatures, and typically 0.8 times."}, "notes": ["The mesh of phonons stands for a supercell 13 Å wide. The electrons' smearing of 0.4 eV, with which the phonons were calculated, can hide a weak charge-density wave. For the sums over the Fermi surface, the phonons and their coupling were interpolated onto a much denser mesh.", "A transition temperature of zero means that none was found down to 0.1 K.", "Our own script gets the gap at 0 K, which is Δ and not 2Δ, from the isotropic transition by Mitrović's fit, the coherence length from that gap, and the penetration depth from λ and the plasma energy, as means over directions for a crystal without defects.", "It's in PBEsol since we don't run r²SCAN's linear response with spin–orbit coupling."], "caution": "Some of these results are doubtful; see the notes after them.", "structure": {"cell": {"a": 4.48, "c": 10.097}, "sites": [["Sr", "2a", 0, 0, 0], ["Ir", "2a", 0, 0, 0.3499], ["Ge", "2a", 0, 0, 0.5879], ["Ge", "4b", 0, 0.5, 0.2462]], "relaxed_in": "r²SCAN", "starting_structure": "a calculated one from the Materials Project"}, "values": {"electron_phonon_coupling_lambda": 0.4, "lambda_by_the_element_that_moves": {"Sr": 0.08, "Ir": 0.09, "Ge": 0.23}, "three_lowest_branches_share_of_lambda_percent": 33, "most_strongly_coupled_share_of_the_zone_that_gives_half_of_lambda_percent": 47, "superconducting_temperature_K": 0.23, "superconducting_temperature_at_other_mu_star_K": {"0.10": 0.56, "0.16": 0}, "superconducting_temperature_anisotropic_K": 0.24, "superconducting_temperature_by_mcmillans_formula_K": 0.27, "superconducting_temperature_by_allen_and_dynes_formula_K": 0.27, "superconducting_gap_meV": 0.035, "london_penetration_depth_nm": 60, "coherence_length_nm": 2500, "sommerfeld_coefficient_with_phonon_enhancement_mJ_per_K2_per_mol_of_formula_units": 5.5, "states_of_both_spins_at_fermi_level_per_eV_per_atom": 0.33, "plasma_energy_eV": 3.9, "root_mean_square_fermi_speed_1e6_m_per_s": 0.59, "coupling_weighted_logarithmic_mean_phonon_energy_meV": 14, "coupling_weighted_root_mean_square_phonon_energy_meV": 16, "lambda_times_mean_square_phonon_energy_meV2": 110, "phonon_energy_below_which_half_of_lambda_lies_meV": 14, "highest_phonon_energy_meV": 32}, "ground_state": {"method": "r²SCAN", "program": "dft", "energy_above_hull_meV_per_atom": 0, "magnetic_order": "none"}, "notes_on_the_results": {"notes": ["The values aren't for the structure given, but for the one to which it relaxes again in PBEsol without spin–orbit coupling, where its volume is 1.8% smaller.", "The anisotropic transition temperature is from equations that let the gap vary over the Fermi surface, and follow the density of states away from the Fermi level. At a quarter of that temperature, the middle 90% of the states at the Fermi level have gaps of 0.030 to 0.042 meV, a spread of 35% of their mean. With a transition under 1 K, that spread is unsure, and isn't among the values.", "With an eighth of the points on the mesh for the Fermi surface, λ comes out within 1%, and the transition within 0.1 K. The full mesh's density of states is within 3% of the converged one. The phonons' own mesh wasn't refined. At q = (0.5, 0, 0.5) in the reciprocal axes of the cell that is given, where a distortion would double the primitive cell, the phonons are merely interpolated, so an instability there could be missed."]}, "run_times": {"this_property": ["PBEsol single point, 2 runs (5 atoms): 6 s (5×5×5 k-mesh) and 14 s (864 k-points) on 4 vCPUs (Intel Xeon).", "PBEsol relaxation (5 atoms, 400 k-points, 5 steps): 16 s on 4 vCPUs (Intel Xeon).", "PBEsol+SOC DFPT electron–phonon coupling with its ground state, Boltzmann resistivity and Eliashberg equations (5 atoms, 432 k-points, 16-point q-mesh, 8,192-point fine k- and q-mesh): 75 min on 60 vCPUs (Intel Xeon).", "Together these used 75 vCPU-hours."]}}